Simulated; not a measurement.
{"formula": "ZnGeN2", "space_group": "Pna2_1", "property": "the gap in a hybrid whose exact exchange follows the crystal's screening at every distance", "method": {"name": "a range-separated dielectric-dependent hybrid, starting from the crystal as relaxed in r²SCAN", "program": "dft", "run_in": "DD-RSH-CAM with spin–orbit coupling", "in_general": "DD-RSH-CAM (Chen et al., 2018, Phys. Rev. Materials 2, 073803) has full exact exchange at short range, and at long range a share 1/ε∞, by r²SCAN. Elements beyond Ni bring spin–orbit coupling, except beside some lanthanides. Zero-point motion is omitted. On 37 semiconductors without O or Cu, at measured cells, its mean error was 0.16 eV, and plain HSE06's 0.22. Many oxides' gaps are 0.5 to 1 eV too wide. The DFT code gives the permittivity, the screening and the levels. Our own scripts fit the range, and find the band edges, taking levels between the k-mesh's points from a like hybrid of shorter range."}, "notes": ["The DFT code calculated the crystal as relaxed in r²SCAN, with no atom moved, and made its orbitals self-consistent in the dielectric-dependent hybrid DD-RSH-CAM. Here its share of exact exchange falls from 100% at short range to 18.1% at long range, and the rest is PBE's. The share is half way down when two electrons are 0.34 Å apart."], "structure": {"cell": {"a": 5.447, "b": 6.425, "c": 5.188}, "sites": [["Zn", "4a", 0.0837, 0.1246, 0], ["Ge", "4a", 0.0767, 0.6254, 0.0008], ["N", "4a", 0.0661, 0.61, 0.3595], ["N", "4a", 0.0979, 0.1403, 0.3929]], "relaxed_in": "r²SCAN", "starting_structure": "a measured one from the Crystallography Open Database"}, "values": {"band_gap_by_DD-RSH-CAM_in_eV": 3.75, "excess_of_the_least_direct_gap_over_the_band_gap_by_DD-RSH-CAM_in_eV": 0, "electronic_permittivity_by_r²SCAN": 5.52, "inverse_range_of_the_screening_in_Å⁻¹": 1.42}, "notes_on_the_results": {"notes": ["The share at long range is the inverse of the electronic permittivity, which by perturbation theory in r²SCAN is 5.52, the mean of the principal values 5.46, 5.49 and 5.60.", "The inverse range, μ = 1.42 Å⁻¹, is fitted to the screening, as calculated at 772 wavevectors in the random-phase approximation on r²SCAN's bands.", "Band gap in DD-RSH-CAM, with spin–orbit coupling: 3.75 eV, direct, at Γ. Without the coupling the band gap is 3.76 eV."]}, "run_times": {"this_calculation": ["r²SCAN DFPT permittivity and Born charges with their ground state (16 atoms, 96 k-points, further k-points of its own for the field's response): 51 s on 16 vCPUs (Intel Xeon).", "RPA@r²SCAN dielectric matrix at one q-point with its ground state (16 atoms, 2 k-points, 757 empty bands, 150 eV screening cutoff): 13 s on 16 vCPUs (Intel Xeon).", "DD-RSH-CAM single point (16 atoms, 54 k-points): 77 s on 16 vCPUs (Intel Xeon).", "DD-RSH-CAM's screened stand-in single point with band energies (16 atoms, 54 k-points, bands at 3 k-points): 97 s on 16 vCPUs (AMD EPYC).", "r²SCAN+SOC single point with band energies (16 atoms, 36 k-points, with a search for the band edges over many further k-points): 21 s on 16 vCPUs (AMD EPYC).", "DD-RSH-CAM+SOC single point (16 atoms, 54 k-points): 6.2 min on 16 vCPUs (AMD EPYC).", "Together these used 2.8 vCPU-hours."]}}